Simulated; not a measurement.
{"formula": "LiCmMo2O8", "space_group": "I-4", "property": "band gap", "method": {"name": "HSE06, without phonons or spin–orbit coupling, but for the values that name the coupling", "program": "dft", "known_error": "We have no test on such magnets, and in our tests on four magnetic dioxides of actinides HSE06 missed the measured gap by 0.3 eV on average."}, "notes": ["Whether the gap is direct is judged in the zone of the magnetic cell, which is twice as large as the crystal's primitive cell and folds its bands.", "That is with the moments along c, and is only an estimate, since a magnet's band edges may be other states in the two methods.", "The remaining notes are on the crystal's structure and ground state.", "Nearly all the compounds of Cm from which the hull is built are copies of like elements' compounds, so a missing competing phase is likelier than usual.", "r²SCAN can choose the wrong magnetic order, or give one to a crystal that really has none."], "structure": {"cell": {"a": 5.219, "c": 11.263}, "sites": [["Li", "2a", 0, 0, 0], ["Cm", "2c", 0, 0.5, 0.25], ["Mo", "2b", 0, 0, 0.5], ["Mo", "2d", 0, 0.5, 0.75], ["O", "8g", 0.152, 0.2554, 0.8346], ["O", "8g", 0.1518, 0.7602, 0.4129]], "relaxed_in": "r²SCAN", "starting_structure": "a guess, made by putting other elements into another crystal's structure, with its cell estimated from like compounds, by learned potentials and a fit to DFT's volumes"}, "values": {"band_gap_eV": 4.52, "gap_type": "indirect, but nearly direct", "least_direct_gap_eV": 4.55, "band_gap_with_spin_orbit_eV": 4.04}, "ground_state": {"method": "r²SCAN", "program": "dft", "energy_above_hull_meV_per_atom": 8, "band_gap_eV": 3.09, "band_gap_with_spin_orbit_eV": 2.61, "magnetic_order": "antiferromagnetic"}, "notes_on_the_results": {"notes": ["The gap with spin–orbit coupling is HSE06's, less the 0.48 eV that the coupling takes from the gap in r²SCAN on this structure."]}, "run_times": {"this_property": ["HSE06 single point with band energies (24 atoms, 3×3×3 k-mesh, bands at 7 k-points, spin-polarised): 8.7 min on 16 vCPUs (Intel Xeon)."]}}